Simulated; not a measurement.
{"formula": "Co2Ir", "space_group": "Immm", "property": "electric field gradients and quadrupole couplings", "method": {"name": "r²SCAN", "program": "dft", "known_error": "These runs use the DFT code's usual PAW data, as the ground state did."}, "notes": ["The gradients are for atoms at rest. Vzz is the tensor's principal value of largest size. A coupling is the size of eQVzz/h, for the isotope's tabulated quadrupole moment Q (Stone, IAEA, INDC(NDS)-0833, 2021).", "Spin–orbit coupling is left out, which can move the gradients at and beside Ir. In our tests it moved some heavy elements' by next to nothing, and Bi's in Bi₂Se₃ by over half.", "The gradients are those of the magnetic state, whose order, uneven filling of the orbitals or slight distortion can give a site a gradient or an asymmetry that the structure's symmetry forbids. Where it makes a site's atoms differ, the largest is given. An NQR line leaves out the hyperfine field of that order, which would split it.", "The remaining notes are on the crystal's structure and ground state.", "r²SCAN puts the magnetic metals Cr, Fe and Co too low in energy beside many of their compounds, so one that has been made can seem unstable, most of all where that element is among its competing phases.", "The magnetic orders were compared without spin–orbit coupling, which is strong on Ir, and can change which is lowest.", "r²SCAN can give a metal moments that are too large, or that the real one lacks, and can choose the wrong order."], "caution": "Some of these results are doubtful; see the notes after them.", "structure": {"cell": {"a": 2.65, "b": 3.601, "c": 7.781}, "sites": [["Co", "4i", 0, 0, 0.3313], ["Ir", "2a", 0, 0, 0]], "relaxed_in": "r²SCAN", "starting_structure": "a calculated one from the Alexandria database"}, "values": {"sites": {"Co": {"Vzz_1e21_V_per_m2": -1.87, "asymmetry": 0.2, "isotope": "59Co", "quadrupole_coupling_size_MHz": 19.0, "highest_NQR_line_MHz": 4.05}, "Ir": {"Vzz_1e21_V_per_m2": -8.78, "asymmetry": 0.47, "Vzz_axis": "along a (towards a neighbouring Ir)", "isotope": "191Ir", "quadrupole_coupling_size_MHz": 173, "highest_NQR_line_MHz": 89.8}}}, "ground_state": {"method": "r²SCAN", "program": "dft", "energy_above_hull_meV_per_atom": 54, "magnetic_order": "ferromagnetic"}, "notes_on_the_results": {"notes": ["By Löwdin's projections in the DFT code, Ir's d orbitals hold 8.11 electrons, and dxy + dx²−y² − (dxz + dyz)/2 − dz² is +0.09, with z along the axis of Vzz. These counts move charge from anions to cations, so they compare only between sites with like neighbours, and to about 0.03 electron. A positive imbalance makes Vzz more positive, but uneven p orbitals, which aren't counted, often outweigh it.", "The gradient at Ir is less sure than the known error says.", "At Co, a coarser mesh of k-points may change the gradient by up to a quarter, or by 0.04 × 10²¹ V/m² where it is small.", "The remaining notes are on the crystal's structure and ground state.", "Another structure of this formula, one from Alexandria in space group Cm, lies 33 meV per atom below the crystal."]}, "run_times": {"this_property": ["r²SCAN single point with electric field gradients (3 atoms, 30,375 k-points, spin-polarised): 3.4 min on 16 vCPUs (Intel Xeon).", "r²SCAN single point with electric field gradients on a coarser k-mesh as a check (3 atoms, 11,664 k-points, spin-polarised): 67 s on 16 vCPUs (Intel Xeon).", "r²SCAN single point (3 atoms, 6,000 k-points, spin-polarised): 48 s on 16 vCPUs (Intel Xeon).", "Together these used 86 vCPU-minutes."]}}